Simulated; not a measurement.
{"formula": "AsS", "space_group": "Pbcn", "property": "point defect", "of": {"defect": "Cl on S's site", "site": ["S", "8d", 0.1339, 0.1153, 0.4487]}, "method": {"name": "r²SCAN+rVV10 supercell at one k-point, searched from several starting structures in PBEsol, corrected for its size, and set against HSE06's band edges", "program": "VASP 6.6.1, with our DFT code for the band edges and the permittivity, and pydefect 0.10.1 for the correction"}, "notes": ["Charges from +1 to −1 were calculated, in a supercell of 128 atoms whose images lie 12.8 Å apart. There, at one mean-value k-point, away from Γ, VASP relaxed 14 defect structures with PBEsol, and then, with r²SCAN+rVV10, the best at each charge that the defect held. A relaxation stops, often at its first step in the second functional, once it is predicted to gain under 4 meV more in the first or 8 meV in the second, and that gain is counted. One that runs out of steps may have up to 50 meV left. The size correction (after Kumagai and Oba) uses a static permittivity of 8.9 to 16.7 by axis. Of three sites it is on the one that is lowest at a charge of +1, by 0.08 and 0.09 eV in PBEsol. Its other charges were started only there, and on another site its levels may differ. Of the four sites that S has, only three were calculated.", "Cl₂ is taken as no richer than at 1000 K and 1 bar, and all else is at 0 K.", "Only the nearest neighbours are listed, so longer bonds may be left out."], "caution": "The crystal's structure or ground state is in some doubt; see the notes after the results.", "values": {"host_band_gap_eV": 1.21, "stable_charges": [1, -1], "further_charges_may_be_stable": true, "transition_levels": [{"charges": "+1/-1", "above_valence_band_eV": 0.9, "below_conduction_band_eV": 0.31}], "formation_energy_with_fermi_level_at_valence_band_top_eV": {"+1": 0.07, "0": 1.0, "-1": 1.87}, "formation_energy_with_fermi_level_in_mid_gap_eV": 0.67, "growth_for_these_energies": {"favours_the_defect": "most", "chemical_potentials_from_elements_at_0_K_eV": {"Cl": -1.2, "S": -0.3}, "in_equilibrium_with": ["the phases into which the crystal would decompose, in its place", "elemental As", "Cl₂ gas at 1000 K and 1 bar", "solid As₈S₉ from the Materials Project"]}, "capture_of_a_carrier": {"charge_before": -1, "captures": "hole", "zero_phonon_line_eV": 0.86, "relaxation_energy_eV": 0.66, "mean_phonon_energy_meV": null, "huang_rhys_factor": null, "classical_barrier_to_nonradiative_capture_eV": null, "emission_peak_if_radiative_eV": null, "emission_width_at_300_K_eV": null}}, "structure": {"cell": {"a": 7.481, "b": 10.343, "c": 18.463}, "sites": [["As", "8d", 0.1215, 0.1419, 0.202], ["As", "8d", 0.1283, 0.3723, 0.7936], ["As", "8d", 0.13, 0.0904, 0.9069], ["As", "8d", 0.1363, 0.393, 0.0338], ["S", "8d", 0.1124, 0.3903, 0.5431], ["S", "8d", 0.1161, 0.0672, 0.666], ["S", "8d", 0.1339, 0.1153, 0.4487], ["S", "8d", 0.1354, 0.4175, 0.3257]], "relaxed_in": "r²SCAN+rVV10", "starting_structure": "a calculated one from the Open Quantum Materials Database"}, "ground_state": {"method": "r²SCAN+rVV10", "program": "our DFT code", "energy_above_hull_meV_per_atom": 24, "magnetic_order": "none"}, "notes_on_the_results": {"notes": ["Aligned by the mean electrostatic potential, HSE06's valence-band top lies 0.18 eV below r²SCAN+rVV10's, and its conduction-band bottom 0.29 eV above r²SCAN+rVV10's, whose gap is 0.74 eV with the supercell's settings. Unless it is said below, a deep level stays put while those edges move, so its depth changes by that edge's shift.", "The level (+1/−1) takes more than one electron at once, but there the charge 0 lies 0.03 eV higher, so near that a negative U isn't shown.", "At a charge of +1, it has 1 As at 2.28 Å, where S had 2 As at 2.26 to 2.33 Å (of which 1 As is now 3.14 Å away), and one As atom has moved 0.7 Å away from the defect's site. At a charge of −1, it has 3 As at 2.49 to 2.94 Å and 1 S at 3.04 Å, where S had 2 As at 2.26 to 2.33 Å (of which 1 As is now 3.30 Å away), and lies 1.0 Å off the site, and one As atom has moved 1.3 Å off its site.", "These energies put the crystal 13 meV per atom above its competing phases of other formulas, which is within the functional's error, so it is taken as level with them, which narrows the chemical potentials' range or fixes them.", "At a charge of −1 the defect can capture a hole from the valence-band top, which frees 0.86 eV. The atoms then rearrange, by 17.3 amu^½ Å in mass-weighted distance, and give 0.66 eV to phonons, so the emission peaks at 0.21 eV. Of that relaxation, 0.02 eV is the correction for the cell's size, mostly for the ions' polarisation beyond it. The motion and its forces are only those within the cell. An atom moves by 1.5 Å or more, so that distance is too long if a like site lies nearer. By the forces that set off that motion, the phonons' mean energy is 5 meV, and so the Huang–Rhys factor is 137. That makes the band 0.13 eV wide at half its height in the cold, and 0.43 eV at 300 K. The two states' parabolas cross 0.02 eV up, which is the classical barrier to capture without light. Any error in HSE06's gap passes into these energies. This capture is at the level (0/−1), 0.86 eV above the valence-band top and 0.34 eV below the conduction-band bottom. That isn't among the levels above, since the state at a charge of 0 misses being stable by 0.03 eV where it comes nearest. In that state, with one unpaired electron and 57% of the atoms' spin on one As, it has 2 As at 2.45 to 2.98 Å, where S had 2 As at 2.26 to 2.33 Å, and lies 0.4 Å off the site. One pair of parabolas doesn't describe so long a move, so the phonons' energy, the Huang–Rhys factor and the barrier can't be trusted. By these energies so much of what the capture frees goes to phonons that it would hardly give light, so its peak and width are only for information. In our tests in GaN, this method's emission peaks were 0.15 to 0.9 eV too low.", "The remaining notes are on the crystal's structure and ground state.", "The crystal lies 24 meV per atom above another structure of this formula, a measured one (COD 4102905) in space group P2_1/c, made of separate As₄S₄ molecules.", "At its size, the gap in r²SCAN+rVV10 is typically 20 to 40% too narrow, by our tests, and can be under half the real one."], "on_the_method": {"known_error": "Twenty donors' levels were 0.15 eV from measured ones on average, but the seven deeper than 0.1 eV were 0.4 off and the worst 1.4; formation energies were 0.5 eV off for Schottky and Frenkel pairs, nearly all in halides, and a like calculation of neutral oxygen vacancies was 0.8 eV off."}}, "run_times": {"this_property": ["Our DFT code, r²SCAN single point, 2 runs (64 atoms): 16 s (8 k-points) and 33 s (30 k-points) on 16 vCPUs (AMD EPYC).", "Our DFT code, r²SCAN single point with band energies, 5 runs (64 atoms): from 25 s (24 k-points, bands at 4 k-points) to 57 s (24 k-points, bands at 36 k-points) on 16 vCPUs (AMD EPYC), summing to 2.8 min.", "Our DFT code, HSE06 single point with band energies (64 atoms, 4 k-points, bands at 1 k-point): 9.2 min on 32 vCPUs (AMD EPYC).", "Our DFT code, r²SCAN DFPT Γ-point phonons, permittivity and Born charges with their ground state (64 atoms, 30 k-points, further k-points of its own for the field's response): 17 min on 16 vCPUs (AMD EPYC).", "pydefect, finite-size charge corrections, 14 runs: 2 to 4 s each on 4 vCPUs (AMD EPYC), summing to 43 s.", "Its runs, timed or not, include those on the perfect crystal, and any on an element, but not those behind its hull of competing phases."]}}